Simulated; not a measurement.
{"material": "amorphous B₀.₆P₀.₄O₁.₉ on monolayer WSe₂", "family": "amorphous insulators on monolayer channels", "design": {"channel": "WSe2", "host": "B", "guest": "P", "share": 0.4, "nitrogen": 0}, "what": "one periodic stack of amorphous B₀.₆P₀.₄O₁.₉ and monolayer WSe₂, with two interfaces", "formula": "W12B30H8O99P20Se24", "method": "A stack is periodic, with one perfect trigonal prismatic sheet of 12 formula units between the two faces of a film of the insulator. The film was melted and quenched alone by the learned potential PET-MAD, with every mass set to 25 u, and four hydrogens on each face, which extra anions balance (two H₂O in an oxide). Restraints kept it within 21 Å, the anions apart, and each hydrogen on an anion near its face. That potential, with D3's dispersion, laid the sheet on the film and set the stack's height. Then r²SCAN+rVV10 relaxed its atoms for up to about eight steps at Γ, and r²SCAN at one other k-point lined up the sheet and the film's middle by the potentials at their atoms. The insulator's edges are medians over 6 cells of the glass alone, which PET-MAD quenched and r²SCAN relaxed. They are from PBE0 with 1/ε∞ of exact exchange, in one snapshot of PET-MAD's zero-point and 300 K vibrations. The sheet is cut from the 2H crystal, as r²SCAN+rVV10 relaxes that. Its edges are the free sheet's in HSE06, each moved as spin–orbit coupling moves r²SCAN's. The code is our DFT code, but for the crystal, the spin–orbit shifts and the glass's ε∞, which are VASP's.", "check_against_measurements": {"summary": "This method failed its check, against 20 barriers for holes by photoemission on MoS₂ and WS₂ of one or more layers. A change of insulator was 1.31 eV off (root mean square), where 0.5 was allowed and predicting no change gives 1.28. The values were 1.0 eV off, and the worst, one each of TiO₂ and ZnO, 2.5 eV. Three changes of channel on silica were 0.95 eV off, against 0.57. Six conduction edges by internal photoemission were from 0.4 eV too low to 1.4 eV too high. These figures are from before hydrogen was tethered to the anions in the melt. The channel's gap, which the barrier for electrons subtracts, is unchecked, as are the density, the permittivity and the bonds.", "properties": {}}, "caveats": ["The barriers rest on the dipoles of the film's faces, which the potential and the assumed amount of hydrogen set, and the standard errors leave that out. The potential feels no long-range field, and nothing keeps a film unpolarised. So a stack's barriers are for the film's middle, between faces whose own can differ by 2 eV. An insulator that is grown on a sheet may meet it quite differently, and its screening of the sheet's gap isn't included.", "A stack has a gap if r²SCAN gives it over 0.3 eV at its one k-point. The others are averaged in, and the mean is unsound if they are the majority.", "By our own rule, a cell is partly crystallised if its cations' strongest Bragg peak is over half a perfect crystal's. Glassy ones have 0.15 to 0.4 of it, and some lie between.", "The hybrid's gaps of these glasses can miss those of real films by about 2 eV either way. Silica's is 9.9 eV against a measured 8.9 (Afanas'ev and Stesmans, 2000).", "The quick quench leaves defects in some films, such as molecules of water, or silicon with under four anions."], "this_stack": {"electron_barrier_ev": 1.222, "hole_barrier_ev": 6.884, "r2scan_gap_at_one_k_point_ev": 2.302}, "mean_of_all_stacks": {"electron_barrier_ev": 2.695, "hole_barrier_ev": 5.42, "percent_with_a_gap": 75.0}, "partly_crystallised": false, "strongest_bragg_peak_of_the_cations": 0.216, "closest_pair_across_without_hydrogen": {"atoms": "Se–O", "angstrom": 3.06}, "hydrogens_on_no_anion": 0, "oxygens_with_two_or_more_hydrogens": 1, "quench_ps": 15.0, "structure_from_learned_potential": {"lattice_angstrom": [[11.424, 0.0, 0.0], [-5.712, 9.894, 0.0], [0.0, 0.0, 27.12]], "sites_fractional": [["W", 0.1688, 0.6605, 0.0504], ["Se", 0.8373, 0.3289, 0.9881], ["Se", 0.8353, 0.3276, 0.1108], ["W", 0.3355, 0.9935, 0.0493], ["Se", 0.0035, 0.6622, 0.9887], ["Se", 0.0018, 0.6614, 0.1115], ["W", 0.1691, 0.161, 0.0499], ["Se", 0.8365, 0.828, 0.9883], ["Se", 0.835, 0.8273, 0.1113], ["W", 0.3361, 0.4948, 0.0498], ["Se", 0.0029, 0.1613, 0.9887], ["Se", 0.0023, 0.161, 0.1112], ["W", 0.5019, 0.8267, 0.0497], ["Se", 0.1695, 0.495, 0.9886], ["Se", 0.1694, 0.494, 0.1115], ["W", 0.503, 0.3279, 0.0492], ["Se", 0.1691, 0.9942, 0.9884], ["Se", 0.1698, 0.9946, 0.1111], ["W", 0.6691, 0.6612, 0.0494], ["Se", 0.3355, 0.3278, 0.9883], ["Se", 0.3368, 0.3279, 0.1108], ["W", 0.836, 0.9941, 0.0498], ["Se", 0.5023, 0.6608, 0.9881], ["Se", 0.5033, 0.6614, 0.1111], ["W", 0.6699, 0.1614, 0.0491], ["Se", 0.3344, 0.8252, 0.9889], ["Se", 0.3361, 0.8283, 0.1114], ["W", 0.8364, 0.4951, 0.0496], ["Se", 0.5024, 0.161, 0.9881], ["Se", 0.5031, 0.1603, 0.1094], ["W", 0.0023, 0.8281, 0.05], ["Se", 0.6699, 0.4947, 0.988], ["Se", 0.6689, 0.4941, 0.1101], ["W", 0.0031, 0.3281, 0.0499], ["Se", 0.6689, 0.9935, 0.9882], ["Se", 0.669, 0.9947, 0.1108], ["O", 0.7817, 0.3522, 0.5345], ["P", 0.6111, 0.1921, 0.3215], ["P", 0.8441, 0.9509, 0.7288], ["O", 0.6231, 0.1057, 0.5598], ["B", 0.7369, 0.8534, 0.497], ["B", 0.5068, 0.1256, 0.7839], ["O", 0.7262, 0.7361, 0.3747], ["O", 0.9123, 0.5898, 0.8367], ["O", 0.9747, 0.5045, 0.4443], ["P", 0.3948, 0.4654, 0.4941], ["B", 0.9312, 0.6794, 0.2963], ["P", 0.4205, 0.5772, 0.6389], ["P", 0.0698, 0.6425, 0.8376], ["O", 0.3785, 0.0708, 0.8026], ["B", 0.0923, 0.8925, 0.8387], ["B", 0.0756, 0.9072, 0.2767], ["O", 0.0962, 0.9202, 0.6858], ["O", 0.1475, 0.3799, 0.3518], ["B", 0.8006, 0.4618, 0.8339], ["O", 0.928, 0.0297, 0.2382], ["P", 0.0763, 0.4835, 0.4751], ["O", 0.6356, 0.2981, 0.2067], ["P", 0.0502, 0.3023, 0.3968], ["B", 0.0969, 0.3137, 0.7834], ["O", 0.8225, 0.5847, 0.32], ["O", 0.6339, 0.6334, 0.8039], ["B", 0.5773, 0.519, 0.2355], ["P", 0.8957, 0.086, 0.8259], ["O", 0.4707, 0.3868, 0.5103], ["O", 0.1192, 0.6054, 0.8811], ["O", 0.0432, 0.1992, 0.8124], ["O", 0.4056, 0.7767, 0.5279], ["O", 0.1438, 0.4074, 0.5935], ["O", 0.9696, 0.0881, 0.7121], ["O", 0.6897, 0.4995, 0.7115], ["O", 0.6408, 0.6122, 0.8826], ["O", 0.018, 0.7635, 0.5748], ["P", 0.9332, 0.1001, 0.2832], ["O", 0.0124, 0.0659, 0.5407], ["O", 0.9952, 0.0701, 0.6261], ["O", 0.8729, 0.9844, 0.4009], ["P", 0.9841, 0.64, 0.4193], ["B", 0.272, 0.0866, 0.7906], ["O", 0.5705, 0.036, 0.3225], ["O", 0.2443, 0.4449, 0.266], ["O", 0.3786, 0.1586, 0.208], ["O", 0.4076, 0.3735, 0.826], ["O", 0.9129, 0.3368, 0.5997], ["O", 0.8604, 0.9686, 0.7879], ["O", 0.493, 0.3121, 0.4317], ["O", 0.4863, 0.3346, 0.6605], ["O", 0.0203, 0.0838, 0.3258], ["B", 0.7417, 0.2208, 0.8206], ["B", 0.212, 0.9194, 0.6739], ["B", 0.9941, 0.6035, 0.6887], ["B", 0.6284, 0.6967, 0.8474], ["O", 0.708, 0.5688, 0.2216], ["O", 0.4924, 0.1333, 0.6495], ["O", 0.2022, 0.6114, 0.4881], ["O", 0.388, 0.4865, 0.4416], ["O", 0.985, 0.4945, 0.7126], ["P", 0.0228, 0.0459, 0.3824], ["O", 0.4947, 0.7113, 0.6031], ["B", 0.7611, 0.5379, 0.3636], ["P", 0.5047, 0.7356, 0.5465], ["O", 0.0755, 0.6882, 0.3772], ["O", 0.0912, 0.1906, 0.4085], ["O", 0.0063, 0.6531, 0.2639], ["O", 0.2322, 0.8339, 0.5036], ["B", 0.241, 0.3701, 0.5793], ["P", 0.3478, 0.3439, 0.7767], ["O", 0.179, 0.6337, 0.2271], ["B", 0.083, 0.5943, 0.2621], ["O", 0.7137, 0.9225, 0.71], ["O", 0.9987, 0.8679, 0.8731], ["B", 0.5261, 0.2576, 0.6334], ["O", 0.6407, 0.906, 0.3717], ["O", 0.7966, 0.1381, 0.814], ["O", 0.5206, 0.5969, 0.2338], ["B", 0.0378, 0.4879, 0.756], ["O", 0.0, 0.2581, 0.278], ["O", 0.2291, 0.3736, 0.7687], ["O", 0.7966, 0.0628, 0.3092], ["P", 0.5109, 0.2597, 0.2343], ["O", 0.5515, 0.581, 0.6631], ["O", 0.2911, 0.1933, 0.7597], ["B", 0.6455, 0.549, 0.8386], ["O", 0.9075, 0.2522, 0.3891], ["B", 0.074, 0.1248, 0.5844], ["P", 0.1223, 0.3992, 0.2955], ["O", 0.8778, 0.8345, 0.7213], ["B", 0.9925, 0.9565, 0.5149], ["O", 0.9699, 0.6933, 0.7125], ["B", 0.4497, 0.0861, 0.6962], ["O", 0.1476, 0.0074, 0.8099], ["O", 0.4978, 0.1833, 0.2856], ["O", 0.999, 0.3899, 0.5175], ["O", 0.0109, 0.7305, 0.4648], ["P", 0.1089, 0.7312, 0.6022], ["O", 0.2647, 0.4026, 0.5244], ["O", 0.0206, 0.3662, 0.77], ["O", 0.0326, 0.6127, 0.64], ["O", 0.6729, 0.838, 0.4517], ["O", 0.5366, 0.143, 0.7349], ["O", 0.5548, 0.2017, 0.3733], ["O", 0.5535, 0.2341, 0.5015], ["O", 0.656, 0.8435, 0.5374], ["B", 0.897, 0.3607, 0.5528], ["O", 0.4426, 0.432, 0.7335], ["O", 0.32, 0.9875, 0.7044], ["O", 0.9649, 0.8153, 0.2979], ["O", 0.3308, 0.5895, 0.6736], ["O", 0.1334, 0.7991, 0.8293], ["O", 0.1998, 0.2317, 0.588], ["O", 0.3886, 0.9824, 0.8987], ["O", 0.8299, 0.5765, 0.4087], ["O", 0.7501, 0.2872, 0.3087], ["O", 0.8612, 0.8698, 0.498], ["O", 0.102, 0.5996, 0.7866], ["O", 0.677, 0.4491, 0.8334], ["B", 0.0291, 0.3416, 0.6185], ["O", 0.5909, 0.306, 0.5895], ["P", 0.7269, 0.8501, 0.3982], ["O", 0.0586, 0.4909, 0.2963], ["O", 0.4958, 0.3828, 0.2507], ["O", 0.1812, 0.993, 0.2581], ["B", 0.5617, 0.3196, 0.3906], ["O", 0.6057, 0.1625, 0.818], ["B", 0.1168, 0.8354, 0.4924], ["B", 0.9942, 0.1445, 0.6649], ["P", 0.5566, 0.4643, 0.6936], ["O", 0.1208, 0.4022, 0.4409], ["B", 0.5062, 0.3119, 0.4809], ["B", 0.9813, 0.8164, 0.7051], ["O", 0.2224, 0.8506, 0.6344], ["O", 0.4961, 0.6104, 0.5206], ["O", 0.3723, 0.4571, 0.6037], ["O", 0.8223, 0.3538, 0.8316], ["B", 0.2543, 0.7327, 0.5236], ["O", 0.8885, 0.0359, 0.8763], ["O", 0.0925, 0.9718, 0.3908], ["O", 0.0134, 0.2706, 0.6614], ["O", 0.6152, 0.8061, 0.8525], ["P", 0.6416, 0.9503, 0.3159], ["O", 0.631, 0.4351, 0.3642], ["O", 0.585, 0.8447, 0.2794], ["O", 0.1007, 0.9435, 0.5023], ["P", 0.6331, 0.2345, 0.5487], ["O", 0.1907, 0.6826, 0.5711], ["H", 0.2339, 0.5912, 0.2303], ["H", 0.2982, 0.0941, 0.229], ["H", 0.729, 0.4963, 0.2194], ["H", 0.4303, 0.5532, 0.2474], ["H", 0.6484, 0.8519, 0.8836], ["H", 0.3463, 0.9023, 0.8786], ["H", 0.4306, 0.0551, 0.8752], ["H", 0.9684, 0.9343, 0.8758]]}, "structure_after_r2scan": {"lattice_angstrom": [[11.424, 0.0, 0.0], [-5.712, 9.894, 0.0], [0.0, 0.0, 27.12]], "sites_fractional": [["W", 0.1809, 0.63, 0.0479], ["Se", 0.8489, 0.2975, 0.9855], ["Se", 0.8474, 0.2964, 0.1088], ["W", 0.3484, 0.9631, 0.0469], ["Se", 0.0146, 0.6304, 0.9859], ["Se", 0.0136, 0.6304, 0.109], ["W", 0.1822, 0.1307, 0.0475], ["Se", 0.8481, 0.7974, 0.9854], ["Se", 0.8482, 0.7973, 0.1091], ["W", 0.3478, 0.4637, 0.0476], ["Se", 0.0161, 0.1314, 0.9863], ["Se", 0.0151, 0.1302, 0.109], ["W", 0.5143, 0.797, 0.0478], ["Se", 0.1814, 0.4642, 0.986], ["Se", 0.1813, 0.4634, 0.1093], ["W", 0.5147, 0.2966, 0.0472], ["Se", 0.1819, 0.9639, 0.9855], ["Se", 0.1819, 0.9634, 0.1087], ["W", 0.6817, 0.6309, 0.0472], ["Se", 0.3482, 0.2974, 0.9857], ["Se", 0.3485, 0.2974, 0.1089], ["W", 0.8484, 0.9637, 0.0473], ["Se", 0.5139, 0.6308, 0.9863], ["Se", 0.5151, 0.6303, 0.1092], ["W", 0.6817, 0.1303, 0.0467], ["Se", 0.3469, 0.7946, 0.9862], ["Se", 0.3479, 0.7974, 0.1093], ["W", 0.8479, 0.4635, 0.0473], ["Se", 0.5145, 0.1304, 0.9851], ["Se", 0.5157, 0.1292, 0.108], ["W", 0.0143, 0.7973, 0.0472], ["Se", 0.6815, 0.4636, 0.9858], ["Se", 0.681, 0.4637, 0.1086], ["W", 0.015, 0.2973, 0.0475], ["Se", 0.6809, 0.9625, 0.9855], ["Se", 0.6821, 0.9645, 0.1088], ["O", 0.7643, 0.357, 0.5347], ["P", 0.5988, 0.2104, 0.3284], ["P", 0.8491, 0.941, 0.733], ["O", 0.5903, 0.1104, 0.5554], ["B", 0.733, 0.8557, 0.4933], ["B", 0.5226, 0.1435, 0.7883], ["O", 0.7194, 0.7474, 0.366], ["O", 0.9395, 0.5854, 0.8355], ["O", 0.9622, 0.5243, 0.4478], ["P", 0.3644, 0.4695, 0.4958], ["B", 0.9188, 0.6909, 0.2783], ["P", 0.412, 0.602, 0.639], ["P", 0.097, 0.6538, 0.8293], ["O", 0.3953, 0.0981, 0.8067], ["B", 0.1045, 0.8917, 0.8288], ["B", 0.0394, 0.9218, 0.255], ["O", 0.1083, 0.9159, 0.6937], ["O", 0.0885, 0.3935, 0.3581], ["B", 0.8267, 0.459, 0.8405], ["O", 0.8898, 0.0392, 0.2384], ["P", 0.0627, 0.5022, 0.4789], ["O", 0.6418, 0.2856, 0.2124], ["P", 0.0065, 0.3042, 0.4032], ["B", 0.098, 0.3083, 0.7862], ["O", 0.8585, 0.621, 0.3193], ["O", 0.6909, 0.6474, 0.8117], ["B", 0.6059, 0.5237, 0.2422], ["P", 0.9039, 0.0766, 0.8314], ["O", 0.4275, 0.3779, 0.5096], ["O", 0.1746, 0.6549, 0.872], ["O", 0.0474, 0.1957, 0.8152], ["O", 0.4095, 0.7915, 0.5207], ["O", 0.1181, 0.405, 0.6016], ["O", 0.9706, 0.0787, 0.7138], ["O", 0.6844, 0.5222, 0.7072], ["O", 0.6384, 0.6026, 0.8883], ["O", 0.0318, 0.7728, 0.5771], ["P", 0.895, 0.1044, 0.2845], ["O", 0.004, 0.0789, 0.5435], ["O", 0.0122, 0.0648, 0.6293], ["O", 0.8431, 0.9899, 0.3997], ["P", 0.9924, 0.668, 0.4217], ["B", 0.2861, 0.1038, 0.7904], ["O", 0.5525, 0.0541, 0.3391], ["O", 0.2076, 0.4273, 0.2758], ["O", 0.3843, 0.149, 0.2083], ["O", 0.4368, 0.3937, 0.8232], ["O", 0.8839, 0.3284, 0.6015], ["O", 0.868, 0.9638, 0.7907], ["O", 0.534, 0.3929, 0.4336], ["O", 0.4795, 0.3573, 0.6577], ["O", 0.9899, 0.0902, 0.3254], ["B", 0.7547, 0.2158, 0.8273], ["B", 0.2267, 0.9273, 0.6782], ["B", 0.0049, 0.6005, 0.6879], ["B", 0.6458, 0.6939, 0.8518], ["O", 0.7366, 0.5596, 0.2321], ["O", 0.5072, 0.1652, 0.6535], ["O", 0.1951, 0.6285, 0.4865], ["O", 0.3496, 0.4879, 0.4437], ["O", 0.99, 0.4853, 0.7087], ["P", 0.9941, 0.0544, 0.3813], ["O", 0.4872, 0.7286, 0.5997], ["B", 0.783, 0.5779, 0.3596], ["P", 0.5006, 0.7448, 0.5429], ["O", 0.0994, 0.7131, 0.3854], ["O", 0.0587, 0.1983, 0.4082], ["O", 0.0061, 0.6711, 0.25], ["O", 0.2352, 0.8538, 0.5049], ["B", 0.2224, 0.3828, 0.5838], ["P", 0.3591, 0.3601, 0.7778], ["O", 0.1643, 0.6199, 0.2189], ["B", 0.0697, 0.5985, 0.2523], ["O", 0.7181, 0.9069, 0.7128], ["O", 0.0189, 0.8578, 0.8664], ["B", 0.5212, 0.2782, 0.6334], ["O", 0.6049, 0.8911, 0.3741], ["O", 0.7995, 0.1238, 0.8236], ["O", 0.5761, 0.6196, 0.2543], ["B", 0.042, 0.4746, 0.7522], ["O", 0.9533, 0.2612, 0.2838], ["O", 0.2346, 0.3824, 0.7772], ["O", 0.7605, 0.0557, 0.3139], ["P", 0.5124, 0.2581, 0.2333], ["O", 0.5424, 0.6026, 0.6615], ["O", 0.3035, 0.211, 0.7593], ["B", 0.6778, 0.5544, 0.848], ["O", 0.8613, 0.2469, 0.4037], ["B", 0.0754, 0.1324, 0.5864], ["P", 0.0819, 0.4009, 0.2988], ["O", 0.8872, 0.8278, 0.7256], ["B", 0.99, 0.9742, 0.5158], ["O", 0.9733, 0.6828, 0.7127], ["B", 0.4659, 0.1102, 0.6996], ["O", 0.1597, 0.0148, 0.8047], ["O", 0.4916, 0.2005, 0.2903], ["O", 0.9949, 0.4351, 0.527], ["O", 0.0117, 0.7534, 0.4684], ["P", 0.1259, 0.7436, 0.6041], ["O", 0.2418, 0.4233, 0.5293], ["O", 0.0181, 0.3495, 0.7653], ["O", 0.0522, 0.6207, 0.6399], ["O", 0.66, 0.8173, 0.4495], ["O", 0.5504, 0.1638, 0.7386], ["O", 0.547, 0.2409, 0.3783], ["O", 0.5424, 0.2566, 0.4976], ["O", 0.654, 0.8461, 0.5343], ["B", 0.8788, 0.3719, 0.5562], ["O", 0.4357, 0.4519, 0.7313], ["O", 0.3383, 0.0042, 0.7058], ["O", 0.9299, 0.8184, 0.2725], ["O", 0.3298, 0.6267, 0.6734], ["O", 0.1362, 0.7986, 0.8087], ["O", 0.1952, 0.2475, 0.589], ["O", 0.4232, 0.9407, 0.8867], ["O", 0.8442, 0.6195, 0.4064], ["O", 0.7408, 0.2945, 0.3165], ["O", 0.8638, 0.892, 0.4942], ["O", 0.1164, 0.586, 0.7815], ["O", 0.7066, 0.4518, 0.8467], ["B", 0.9965, 0.3264, 0.6213], ["O", 0.5703, 0.3167, 0.5863], ["P", 0.7068, 0.8476, 0.3945], ["O", 0.0319, 0.5021, 0.2909], ["O", 0.4999, 0.3878, 0.2406], ["O", 0.1475, 0.0213, 0.2445], ["B", 0.5809, 0.3716, 0.3907], ["O", 0.622, 0.1693, 0.8204], ["B", 0.1185, 0.8551, 0.4959], ["B", 0.9849, 0.128, 0.6661], ["P", 0.5493, 0.4859, 0.6915], ["O", 0.0849, 0.3981, 0.4488], ["B", 0.5012, 0.3421, 0.4793], ["B", 0.9904, 0.8098, 0.7098], ["O", 0.2364, 0.863, 0.6367], ["O", 0.4824, 0.6124, 0.5203], ["O", 0.3538, 0.4754, 0.6069], ["O", 0.8438, 0.3482, 0.8374], ["B", 0.2593, 0.7512, 0.5218], ["O", 0.9077, 0.0224, 0.8795], ["O", 0.0647, 0.982, 0.3918], ["O", 0.9703, 0.237, 0.6589], ["O", 0.6184, 0.7946, 0.8511], ["P", 0.6027, 0.9559, 0.3215], ["O", 0.6535, 0.4734, 0.3586], ["O", 0.5294, 0.8616, 0.2826], ["O", 0.1011, 0.9618, 0.5081], ["P", 0.6118, 0.2445, 0.5457], ["O", 0.2112, 0.7032, 0.5712], ["H", 0.2062, 0.5648, 0.222], ["H", 0.2912, 0.1047, 0.2235], ["H", 0.7388, 0.4839, 0.2162], ["H", 0.481, 0.5866, 0.2588], ["H", 0.5898, 0.8149, 0.8819], ["H", 0.3425, 0.8524, 0.8862], ["H", 0.3985, 0.0013, 0.8714], ["H", 0.991, 0.923, 0.8762]]}, "definitions": "The barrier for holes is the channel's valence edge less the insulator's, and that for electrons is the insulator's conduction edge less the channel's. By our own rule, the glass's valence edge passes over one filled level for every 20 anions, which in oxides usually puts it 0.2 to 0.7 eV under the highest, and with nitrogen can put it further. Its conduction edge passes over up to as many empty levels that are spread over fewer than ten atoms.", "run_times": ["r²SCAN and HSE06 on the channel in our DFT code, 2 runs (3 to 12 atoms): 24 to 45 s each on 16 vCPUs (AMD EPYC, Intel Xeon).", "melt, quench and vibrations of the glass with PET-MAD, 6 runs (116 atoms): 2,556 to 2,947 s each on 4 vCPUs (AMD EPYC).", "r²SCAN relaxation of the glass in our DFT code, 6 runs (116 atoms): 564 to 1,702 s each on 16 vCPUs (AMD EPYC).", "levels of the glass in our DFT code, once with HSE06 and twice with dielectric-dependent PBE0, 6 runs (116 atoms): 204 to 500 s each on 16 vCPUs (AMD EPYC).", "melt and quench of the film with PET-MAD, 16 runs (157 atoms): 1,180 to 2,728 s each on 4 vCPUs (AMD EPYC, Intel Xeon).", "relaxation of the sheet on the film with PET-MAD and D3, 16 runs (193 atoms): 499 to 856 s each on 4 vCPUs (AMD EPYC).", "r²SCAN+rVV10 relaxation of the stack in our DFT code, 16 runs (193 atoms): 77 to 169 s each on 16 vCPUs (AMD EPYC, Intel Xeon)."]}